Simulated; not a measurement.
{"formula": "Ba3Lu4O9", "space_group": "R3", "property": "Seebeck coefficient against doping and temperature", "of": {"carriers": "electrons"}, "method": {"name": "Boltzmann equation at a constant relaxation time, on HSE06's bands with spin–orbit coupling, as our own script fitted them to its levels and r²SCAN's", "program": "The DFT code and BoltzTraP2 26.3.1"}, "notes": ["BoltzTraP2 interpolated the bands from 105 k-points that symmetry leaves distinct, and misses further points near the edges by about 1 meV.", "Each mass is that of one parabolic band with as many electrons and the same conductivity or Seebeck coefficient.", "The values without an axis are for grains of all orientations side by side.", "While one sign of carrier conducts, the coefficient depends on how the relaxation time changes with energy, and not on its length. The second set of values has scattering in proportion to the density of states, which in doped crystals missed measurements by more, nearly always falling short, and sometimes had the wrong sign.", "Doping only moves the Fermi level in the static crystal's bands, which is crude at 10²¹ per cm³. Phonon drag and polarons are left out, and whether the crystal can be so doped or so heated isn't calculated.", "The remaining notes are on the crystal's structure and ground state.", "The gap in r²SCAN is typically 20 to 30% too narrow, by our tests."], "caution": "Some of these results are doubtful; see the notes after them.", "values": {"net_doping_per_cm3": [1e+18, 1e+19, 1e+20, 1e+21], "seebeck_coefficient_microvolt_per_K": {"300 K": [-402, -211, -70, -58], "600 K": [-513, -319, -156, -83], "900 K": [-612, -416, -235, -108]}, "seebeck_coefficient_with_scattering_by_density_of_states_microvolt_per_K": {"300 K": [-348, -162, -28, 87], "600 K": [-444, -250, -79, 45], "900 K": [-527, -330, -144, 6]}, "seebeck_coefficient_by_axis_microvolt_per_K": {"a": {"300 K": [-399, -208, -62, -27], "600 K": [-499, -304, -134, -52], "900 K": [-588, -392, -208, -82]}, "c": {"300 K": [-405, -215, -78, -73], "600 K": [-528, -334, -175, -100], "900 K": [-633, -437, -256, -122]}}, "conductivity_over_relaxation_time_1e18_per_ohm_m_s": {"300 K": [0.056, 0.55, 4.6, 15], "600 K": [0.042, 0.41, 3.3, 13], "900 K": [0.024, 0.23, 2.0, 10]}, "conductivity_over_relaxation_time_by_axis_1e18_per_ohm_m_s": {"a": {"300 K": [0.045, 0.44, 3.5, 7.3], "600 K": [0.032, 0.31, 2.3, 6.6], "900 K": [0.016, 0.16, 1.3, 5.6]}, "c": {"300 K": [0.078, 0.77, 6.9, 31], "600 K": [0.062, 0.61, 5.1, 25], "900 K": [0.038, 0.38, 3.4, 20]}}, "fermi_level_above_the_conduction_band_bottom_eV": {"300 K": [-0.06, 0.01, 0.14, 0.3], "600 K": [-0.18, -0.06, 0.09, 0.26], "900 K": [-0.36, -0.18, 0.01, 0.22]}, "conductivity_mass_in_electron_masses": {"300 K": [0.5, 0.51, 0.61, 1.9], "600 K": [0.67, 0.69, 0.86, 2.2], "900 K": [1.2, 1.2, 1.4, 2.7]}, "seebeck_mass_in_electron_masses": {"300 K": [0.49, 0.49, 0.52, 2.0], "600 K": [0.58, 0.59, 0.69, 1.5], "900 K": [0.84, 0.85, 0.93, 1.3]}, "highest_power_factor_over_relaxation_time_1e10_W_per_m_K2_s": {"300 K": 5.0, "600 K": 8.9, "900 K": 13}, "doping_at_that_power_factor_per_cm3": {"300 K": 1e+21, "600 K": 7e+20, "900 K": 4e+20}, "seebeck_coefficient_at_that_power_factor_microvolt_per_K": {"300 K": -58, "600 K": -90, "900 K": -150}, "with_a_coefficient_of_at_least_100_microvolt_per_K": {"highest_power_factor_over_relaxation_time_1e10_W_per_m_K2_s": {"300 K": 2.8, "600 K": 8.7}, "doping_at_that_power_factor_per_cm3": {"300 K": 3e+19, "600 K": 5e+20}, "seebeck_coefficient_at_that_power_factor_microvolt_per_K": {"300 K": -139, "600 K": -100}}, "gap_of_these_bands_eV": 4.96}, "structure": {"cell": {"a": 5.999, "c": 24.866}, "sites": [["Ba", "3a", 0, 0, 0], ["Ba", "3a", 0, 0, 0.1617], ["Ba", "3a", 0, 0, 0.5829], ["Lu", "3a", 0, 0, 0.2987], ["Lu", "3a", 0, 0, 0.4233], ["Lu", "3a", 0, 0, 0.7373], ["Lu", "3a", 0, 0, 0.8623], ["O", "9b", 0.0009, 0.5412, 0.5808], ["O", "9b", 0.0137, 0.443, 0.0247], ["O", "9b", 0.1134, 0.7646, 0.4683]], "relaxed_in": "r²SCAN", "starting_structure": "a calculated one from the Materials Project"}, "ground_state": {"method": "r²SCAN", "program": "dft", "energy_above_hull_meV_per_atom": 0, "magnetic_order": "none"}, "notes_on_the_results": {"notes": ["The bands are r²SCAN's, corrected by a fit to HSE06's own levels at 46 k-points. Near the edges the fit misses a point that is left out of it by about 15 meV, on average.", "The bands have a gap of 4.96 eV, against a gap of 3.77 eV in r²SCAN with spin–orbit coupling.", "Within 0.3 eV of their bottom, the conduction bands have minima at Γ (one valley). Near the valence band's top the fit misses one of HSE06's own levels by 38 meV.", "The highest power factor is sought among the dopings of 10¹⁷ to 10²¹ per cm³ that give the coefficient the carriers' own sign, and leave the Fermi level within 0.5 eV of the gap. At 300 K it is still rising at one of those limits. At 300 and 600 K its coefficient is under 100 μV/K in size, so the carriers' own conduction of heat would leave a poor thermoelectric."], "on_the_method": {"known_error": "In our only tests with gaps over 1 eV in r²SCAN, on three oxides and TiCoSb, whose gaps reach 2.2 eV, it fell short of all 14 measured coefficients, typically by a third."}}, "run_times": {"this_property": ["r²SCAN+SOC single point with band energies, 5 runs (16 atoms, 49 k-points): from 20 s (bands at 4 k-points) to 66 s (bands at 59 k-points) on 16 vCPUs (AMD EPYC), summing to 3.5 min.", "Gaussian-process model of a hybrid's correction to the bands, 4 runs: 1 to 3 s each on 4 vCPUs (AMD EPYC), summing to 8 s.", "HSE06+SOC single point with band energies, 4 runs (16 atoms, 16 k-points, light settings): from 2.0 min (bands at 9 k-points) to 2.9 min (bands at 12 k-points) on 32 vCPUs (AMD EPYC), summing to 10 min.", "BoltzTraP2, band interpolation and Boltzmann transport (16 atoms, 52 bands, 105 irreducible k-points): 19 s on 4 vCPUs (AMD EPYC).", "BoltzTraP2, band interpolation and search for valleys (16 atoms, 52 bands, 105 irreducible k-points): 5 s on 4 vCPUs (AMD EPYC).", "Together these used 6.3 vCPU-hours."]}}